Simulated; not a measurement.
{"formula": "V2Se3", "space_group": "P1", "property": "magnetic ground state among collinear orders", "method": {"name": "r²SCAN", "program": "our DFT code", "known_error": "On insulators without a U in our tests, it told rightly whether a magnet has a net moment or is an antiferromagnet in 124 of 135, missed measured ordered moments by 0.4 μB on average, and gave an order to 9 of 22 that really have none. Its competing phases and elements may have used any of our builds. Put on one zero, their energies agreed within 0.13 meV per atom in nine of ten, but about one magnetic run in fifty ended in another state."}, "notes": ["The moments are spins alone, and a site's is that within a sphere whose radius is about 0.4 of its atom's shortest bond.", "A label such as V1 counts that element's sites, in the structure's order."], "caution": "Some of these results are doubtful; see the notes after them.", "values": {"magnetic_order": "ferromagnetic", "kind_of_order_is_decided_in_this_method": true, "net_moment_μB_per_formula_unit": 4.0, "magnetisation_T": 0.44, "site_moments_μB": {"V1": 1.91, "V2": 2.03, "V3": 1.83, "V4": 1.73, "Se1": -0.09, "Se2": -0.11, "Se3": -0.12, "Se4": -0.14, "Se5": -0.1, "Se6": -0.14}, "list_of_orders": [{"order": "spins opposed in none of the V1–V3 pairs at 3.20 Å, none of the V2–V3 pairs at 3.30 Å, all of the V2–V4 pairs at 3.65 Å, none of the V3–V4 pairs at 3.82 Å, all of the V2–V4 pairs at 5.10 Å, all of the V1–V2 pairs at 5.18 Å and none at 5.26 Å", "energy_meV_per_magnetic_atom": -0.3}, {"order": "parallel spins", "energy_meV_per_magnetic_atom": 0}, {"order": "spins opposed in none of the V1–V3 pairs at 3.20 Å, none of the V2–V3 pairs at 3.30 Å, all of the V2–V4 pairs at 3.65 Å, none of the V3–V4 pairs at 3.82 Å, none of the V2–V4 pairs at 5.10 Å, none of the V1–V2 pairs at 5.18 Å and all at 5.26 Å", "energy_meV_per_magnetic_atom": 22}, {"order": "spins opposed in none of the V1–V3 pairs at 3.20 Å, all of the V2–V3 pairs at 3.30 Å, all of the V2–V4 pairs at 3.65 Å, none of the V3–V4 pairs at 3.82 Å, all of the V2–V4 pairs at 5.10 Å, all of the V1–V2 pairs at 5.18 Å and all at 5.26 Å", "energy_meV_per_magnetic_atom": 57}]}, "structure": {"cell": {"a": 6.265, "b": 6.244, "c": 6.585, "alpha": 99.57, "beta": 102.77, "gamma": 118.08}, "sites": [["V", "1a", 0, 0, 0], ["V", "1a", 0.1214, 0.8119, 0.5112], ["V", "1a", 0.2785, 0.6845, -0.0305], ["V", "1a", 0.5907, 0.2933, 0.0326], ["Se", "1a", 0.0554, 0.4278, 0.2136], ["Se", "1a", 0.2114, 0.2447, 0.7599], ["Se", "1a", 0.392, 0.0734, 0.2671], ["Se", "1a", 0.5509, 0.9291, 0.7657], ["Se", "1a", 0.7265, 0.7437, 0.2139], ["Se", "1a", 0.864, 0.5864, 0.7277]], "relaxed_in": "r²SCAN", "starting_structure": "a calculated one from the Alexandria database"}, "ground_state": {"method": "r²SCAN", "program": "our DFT code", "energy_above_hull_meV_per_atom": 78}, "repeats": [{"of": "relaxation and ground state", "report": ["VASP relaxed V₂Se₃ again in r²SCAN, from our DFT code's structure but with its own starting spins, with VASP's own PAW files and energies of the elements. Our DFT code's values are in brackets.", "It has space group P1, with a = 6.268 Å (6.265 Å), b = 6.245 Å (6.244 Å), c = 6.592 Å (6.585 Å), α = 99.63° (99.57°), β = 102.82° (102.77°), γ = 117.99° (118.08°), and no atom shifted by more than 0.011 Å within the cell.", "Formation energy: −0.932 eV per atom (−0.925).", "Volume: 21.08 Å³ per atom (21.04).", "Gap: 0.35 eV (0.33).", "Net moment: 4.00 μB per formula unit (4.00).", "Largest site moment: 2.03 μB (2.03).", "Magnetism: ferromagnetic, with a net moment of 4.00 μB per formula unit (μ₀M = 0.442 T). The pairs that Se bridges at over 140° are V–Se–V at 5.15 to 5.29 Å (165 to 175°). The moments within atomic spheres, whose radii are about 0.4 of each atom's shortest bond and so grow with it, are V1 1.91, V2 2.03, V3 1.83, V4 1.72, Se1 −0.09, Se2 −0.11, Se3 −0.12, Se4 −0.13, Se5 −0.10, Se6 −0.14 μB.", "This is the lowest state found from 38 collinear starts. On the structure relaxed from parallel spins, rougher runs with fewer k-points give the states these energies in meV per V, by the share of pairs that are opposed: parallel, 0; none of V2–V3 at 3.31 Å, half of V2–V4 at 3.65 Å, all of V1–V2 at 3.79 Å, none of V3–V4 at 3.80 Å, all of V2–V4 at 5.15 Å, none of V1–V2 at 5.18 Å and all at 5.22 Å, +7.7; none of V2–V3 at 3.31 Å, none of V2–V4 at 3.65 Å, none of V1–V2 at 3.79 Å, all of V3–V4 at 3.80 Å, none of V2–V4 at 5.15 Å, all of V1–V2 at 5.18 Å and all at 5.22 Å, +21; all of V2–V3 at 3.31 Å, all of V2–V4 at 3.65 Å, all of V1–V2 at 3.79 Å, none of V3–V4 at 3.80 Å, all of V2–V4 at 5.15 Å, all of V1–V2 at 5.18 Å and all at 5.22 Å, +64. With each relaxed and with the full k-points, the best other state lies 4.1 meV per V higher. The list leaves out further states, from +23 up. In the list, the state at +64 is a metal."], "run_times": {"this_calculation": ["VASP, r²SCAN single point, 10 runs (10 atoms, light settings): from 4.7 min (3×3×3 k-mesh, spin-polarised) to 1.8 h (64 k-points, spin-polarised) on 4 vCPUs (AMD EPYC), summing to 3.7 h.", "VASP, r²SCAN single point, 32 runs (spin-polarised): from 5.6 min to 85 min (both of those: 20 atoms, 32 k-points, light settings) on 16 vCPUs, summing to 13 h.", "The learned potential PET-OMat, finite-difference Hessian to precondition DFT's relaxation, 2 runs: 11 s (10 atoms) and 11 s (20 atoms) on 4 vCPUs.", "VASP, r²SCAN relaxation (10 atoms, 4×4×4 k-mesh, spin-polarised, 3 steps): 14 min on 16 vCPUs (AMD EPYC).", "VASP, r²SCAN relaxation (20 atoms, 32 k-points, spin-polarised, 9 steps): 74 min on 32 vCPUs (AMD EPYC).", "VASP, r²SCAN single point with band energies (10 atoms, 100 k-points, bands at 393 k-points, spin-polarised): 23 min on 16 vCPUs (Intel Xeon).", "Together these used 268 vCPU-hours."]}}], "notes_on_the_results": {"notes": ["By their coarse meshes of k-points, the list's energies can be several meV off.", "The crystal's relaxation moved far from the starting structure.", "Another structure of this formula, one built by analogy in space group P-1, lies 74 meV per atom below the crystal.", "The pairs that Se bridges at over 140° are V–Se–V at 5.15 to 5.65 Å (166 to 175°).", "This is the lowest state found from 48 collinear starts. The list's distances and energies, per V, are from rougher runs with fewer k-points, on one structure close to the final one. With the two compared states relaxed and with the full k-points, the best other state lies 4.2 meV per V higher. The list leaves out further states, from +22 up. In the list, the state at +57 is a metal.", "Without a U, the gap in r²SCAN of a compound with moments on an open d shell can be several times too narrow."]}}